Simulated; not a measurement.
{"formula": "CdMnO3", "space_group": "R-3", "property": "magnetocrystalline anisotropy and orbital moments", "method": {"name": "r²SCAN with spin–orbit coupling, in the projected form, by second variation", "program": "dft", "known_error": "On insulators with first-row d³ or high-spin d⁵ ions in our tests, it missed the measured anisotropy by up to 0.35 meV per magnetic atom. On eight of those in the DFT code, second variation missed by up to 0.13 meV, which was half of that crystal's measured value, and gave the wrong sign for one with a tiny anisotropy. r²SCAN has no unique form for spins that can tilt. On 60 random magnets with small cells, in the DFT code but with older PAW data and coarser k-meshes, the spin–orbit part in its multicollinear form, which we trust less, differed from the projected form's by a median of 21%, and had the other sign for 6. In the projected form, second variation came within 10% of self-consistent runs for 56 of the 58 of those that had both."}, "notes": ["The anisotropy is for 0 K, and includes the dipolar energy. We haven't tested the orbital moments against measurements.", "The remaining notes are on the crystal's structure and ground state.", "In our tests on oxides, the gap in r²SCAN with a U missed measured ones by 0.5 eV on average, and was about as often too wide as too narrow.", "r²SCAN+U can choose the wrong magnetic order, or give one to a crystal that really has none."], "caution": "Some of these results are doubtful; see the notes after them.", "values": {"anisotropy_constant_MJ_per_m3": -0.059, "anisotropy_energy_meV_per_magnetic_atom": -0.021, "easy_plane_at_right_angles_to": "c", "direction_is_clear_of_the_known_error": false, "spin_magnetisation_T": 0.62, "orbital_moments_μB": {"spins along c": {"Mn": -0.015, "O": 0.002}, "spins along a": {"Mn": -0.015, "O": 0.002}}}, "structure": {"cell": {"a": 5.118, "c": 14.913}, "sites": [["Cd", "6c", 0, 0, 0.1341], ["Mn", "6c", 0, 0, 0.3387], ["O", "18f", 0.0112, 0.3912, 0.9286]], "relaxed_in": "r²SCAN+U (U = 1.7 eV on Mn)", "starting_structure": "a calculated one from the Open Quantum Materials Database"}, "ground_state": {"method": "r²SCAN+U", "program": "dft", "energy_above_hull_meV_per_atom": 20, "magnetic_order": "ferromagnetic"}, "notes_on_the_results": {"notes": ["Spin–orbit coupling is added to the collinear state by second variation. In r²SCAN the spin moments within atomic spheres are Mn 2.56 μB. This calculation leaves out the U, so its moments and gap differ from the ground state's. Without spin–orbit coupling, and on a rough k-mesh, the gap is about 1.9 eV.", "The spins come out lying in the plane at right angles to c. Along c they cost 0.0207 meV per magnetic atom more, so K = −0.059 MJ/m³. K is less than semilocal functionals usually miss by in an insulator, so which direction is easier isn't settled.", "In meV per magnetic atom, the energy along a less that along c is made of +0.0145 from spin–orbit coupling in second variation and −0.0352 from the dipolar fields between the atoms (without a sample's shape). Half the change in each element's spin–orbit energy is Cd −0.0082, Mn +0.0184, O +0.0042. That splits what two elements cause together equally between them, and would add up to the first part if second order were exact.", "Orbital moments are means over a site's atoms, projected on orthogonalised (Löwdin) atomic orbitals, in second variation, and positive where parallel to the atom's spin.", "The anisotropy field 2|K|/M would be 0.239 T, but no field, magnetic hardness or energy product is given as a value, since K's sign isn't settled.", "The dipolar part is summed over the spin density of the run without spin–orbit coupling. It leaves out each atom's field on itself, taking an atom to be all the points that lie nearest to it. With touching spheres as the atoms, it would be −0.0334 meV per magnetic atom, in place of −0.0352.", "In its projected form, r²SCAN sees the spin density only along the direction that is being tested, so a tilt of the spins away from that direction has no exchange field.", "The finest k-mesh has 784 points, with a smearing of 0.05 eV. The directions are compared by their free energies at that smearing. The PAW data and the cutoff, of 594 eV, are the defaults of the DFT code."]}, "run_times": {"this_property": ["r²SCAN single point (10 atoms, 98 k-points, spin-polarised): 12 s on 4 vCPUs (Intel Xeon).", "NumPy and SciPy, dipolar sum over the spin density: 8 s on 4 vCPUs (Intel Xeon).", "r²SCAN single point with force-theorem magnetic anisotropy, continued from the converged state, 2 runs (10 atoms, 98 k-points, spin-polarised): 29 s and 1.9 min (784-point k-mesh for the non-self-consistent bands) on 4 vCPUs (Intel Xeon).", "Together these used 11 vCPU-minutes."]}}